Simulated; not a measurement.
{"conductor": "RuAl (CsCl type)", "boundary": "Σ9 (221)[1-10] symmetric tilt boundary", "disorientation_deg": 38.9, "guest": "Si in place of Al", "series": ["The resistance that guests add to the Σ9 (221)[1-10] symmetric tilt boundary of RuAl (CsCl type)", "The resistance that Si adds to conductors' grain boundaries"], "method": "Landauer transmission at zero bias between two semi-infinite perfect crystals, from plane-wave PAW DFT in our DFT code, in r²SCAN, PBEsol and LAK (the meta-GGA of Lebeda, Aschebrock and Kümmel), all on one structure. The junction's potential comes from a slab of 97 atoms, with about 15 Å or more of each crystal, k-points that span 38 Å or more, a Gaussian smearing of 0.1 eV and no search for lower electronic states. Each crystal's potential comes from a bulk run of its own. The plane waves fade out smoothly around 450 eV in r²SCAN, 360 eV in PBEsol and 570 eV in LAK. The conductance per area, G, is averaged over the electrons' energies at 300 K, with the atoms at rest, and is summed over 724 inequivalent k-points in r²SCAN, which the program refined. With G₁ and G₂ the perfect crystals' ballistic conductances, the specific resistance is 1/G − (1/G₁ + 1/G₂)/2, a formula that takes the arriving electrons' directions to be randomised. 1 fΩ m² is 10⁻¹⁵ Ω m². Those sizes and methods are of the cell with 3.75 guests per nm². The clean boundary has the same cutoffs, in its own repeat.", "structure_found_by": "The clean boundary is flat, ordered and at 0 K. 1,009 trials on interatomic potentials, ranked by the learned potential PET-MAD, proposed its forms, at the crystal's own composition. r²SCAN relaxed the best in a periodic bicrystal, whose boundaries are about 12 Å apart, and this is the lowest that ended soundly, or the simplest that ties with it. It was then set between two perfect crystals at r²SCAN's lattice, which were held at the offset of that bicrystal's grains, and r²SCAN relaxed the 19 Å between them again, in a slab with about 7 Å or more of each. At 1.25 guests per nm², a learned potential proposed the guest's sites, r²SCAN relaxed 4 of them, and the lowest sound one was taken. Each denser cell starts from that site in a smaller repeat, with no new search, so it needn't be the lowest form at its coverage, and whether it would form wasn't calculated. Every cell was relaxed as a bicrystal with guests at one of its two boundaries, whose grains could part and slide, and then between perfect crystals as the clean one was. The guests are an ordered array, and not a random one. The dilute guest had no moment over 0.1 μB, so no cell has spin.", "tests": "On 15 ordered grain boundaries in 11 conductors, 25 Å of each crystal in the slab changed the resistance by at most 0.5%. Relaxing a region about 10 Å thicker around each of those boundaries changed its resistance by at most 2%. As a second code, SIESTA with TBtrans repeated 200 of our smaller ordered boundaries in PBEsol, on the same structures and by the same formula. Of those, 95 had a guest, and 183 were drawn at random. It gave no result on 2 more. Our DFT code's whole resistance differed from SIESTA's by a median 1.3%, and by at most 20%. In seven null tests, in which the guest was the host's own atom in a shaken supercell, the resistance came within 1.5% of the clean boundary's, and our margin for a real change is twice that. Without the refined run, what the guests add in the main method moved by a median 0.2% of the clean boundary's resistance, and by at most 3%, in 51 cells of 19 cases. A null test at copper's coherent twin was then 3.6% off, so without that run the margin is 7% at a boundary that reflects under a tenth.", "lab_check": "We found no usable measurement of what a known amount of an impurity adds to a boundary's resistance. On elemental metals' clean boundaries this method missed its lab check, as in earlier studies, since real polycrystals resisted up to several times as much.", "the_dilute_site": {"about": "In r²SCAN, PBEsol and RPBE, on r²SCAN's structures, scaled to each method's lattice, at a fixed length and at 0 K. A negative energy favours the boundary over the guest's lowest such site in the bulk. In 20 tests, twice the area moved such an energy by about 0.04 eV on average (3 to 6% of the mean size), and by 0.2 eV at most. The lab check above isn't of these energies.", "sort": "in place of Al", "distance_from_the_boundary's_plane_A": 0.0, "segregation_energy_eV": {"r²SCAN": -0.32, "PBEsol": -0.3, "RPBE": -0.32}}, "by_coverage": [{"guests_per_nm2": 1.25, "guests'_spacing_along_their_rows_and_between_those_A": [8.9, 8.9], "doubts": ["Some of these results are doubtful; see the notes after them."], "results": {"r²SCAN": {"specific_resistance_fOhm_m2": 0.825, "conductance_per_fOhm_m2": 0.6452, "perfect_crystal's_ballistic_conductance_per_fOhm_m2": 1.38, "percent_of_channels_reflected": 53.2, "program's_estimate_of_the_k_sum's_error_in_the_conductance_percent": 0.8}, "PBEsol": {"specific_resistance_fOhm_m2": 0.798, "conductance_per_fOhm_m2": 0.6564, "perfect_crystal's_ballistic_conductance_per_fOhm_m2": 1.38, "percent_of_channels_reflected": 52.4, "program's_estimate_of_the_k_sum's_error_in_the_conductance_percent": 0.9}, "LAK": {"specific_resistance_fOhm_m2": 0.87, "conductance_per_fOhm_m2": 0.6265, "perfect_crystal's_ballistic_conductance_per_fOhm_m2": 1.38, "percent_of_channels_reflected": 54.5, "program's_estimate_of_the_k_sum's_error_in_the_conductance_percent": 0.8}}, "clean_boundary's_specific_resistance_fOhm_m2": {"r²SCAN": 0.85, "PBEsol": 0.819, "LAK": 0.901}, "added_resistance_fOhm_m2": {"r²SCAN": -0.025, "PBEsol": -0.021, "LAK": -0.031}, "added_as_percent_of_the_clean": {"r²SCAN": -3, "PBEsol": -3, "LAK": -3}, "agreement": "The change is within our margin of 3% in some of the methods.", "in_r²SCAN": {"guest's_neighbours_within_1.25_times_its_shortest_bonds_A": {"Ru": [2.27, 2.27, 2.44, 2.44, 2.55, 2.55], "Al": [2.75, 2.75, 2.75, 2.75]}, "widening_over_the_clean_boundary_A": -0.01, "grains'_slide_from_the_start_A": 0.0, "largest_change_in_a_distance_under_3.5_A_from_the_start_A": 0.01, "guest's_Bader_charge_e": 0.69}, "notes_on_the_results": {"doubts": ["In r²SCAN and PBEsol and LAK this cell or the clean one lacks the second, refined self-consistent run, so their difference is less sure."]}}, {"guests_per_nm2": 3.75, "guests'_spacing_along_their_rows_and_between_those_A": [4.2, 6.3], "doubts": ["Some of these results are doubtful; see the notes after them."], "results": {"r²SCAN": {"specific_resistance_fOhm_m2": 0.86, "conductance_per_fOhm_m2": 0.6308, "perfect_crystal's_ballistic_conductance_per_fOhm_m2": 1.38, "percent_of_channels_reflected": 54.2, "program's_estimate_of_the_k_sum's_error_in_the_conductance_percent": 0.8}, "PBEsol": {"specific_resistance_fOhm_m2": 0.831, "conductance_per_fOhm_m2": 0.6427, "perfect_crystal's_ballistic_conductance_per_fOhm_m2": 1.38, "percent_of_channels_reflected": 53.4, "program's_estimate_of_the_k_sum's_error_in_the_conductance_percent": 0.7}, "LAK": {"specific_resistance_fOhm_m2": 0.909, "conductance_per_fOhm_m2": 0.6116, "perfect_crystal's_ballistic_conductance_per_fOhm_m2": 1.38, "percent_of_channels_reflected": 55.6, "program's_estimate_of_the_k_sum's_error_in_the_conductance_percent": 0.7}}, "clean_boundary's_specific_resistance_fOhm_m2": {"r²SCAN": 0.85, "PBEsol": 0.819, "LAK": 0.901}, "added_resistance_fOhm_m2": {"r²SCAN": 0.01, "PBEsol": 0.012, "LAK": 0.008}, "added_as_percent_of_the_clean": {"r²SCAN": 1, "PBEsol": 1, "LAK": 1}, "agreement": "The change is within our margin of 3% in every method.", "in_r²SCAN": {"guest's_neighbours_within_1.25_times_its_shortest_bonds_A": {"Ru": [2.26, 2.26, 2.44, 2.44, 2.58, 2.58], "Al": [2.74, 2.74, 2.74, 2.74]}, "widening_over_the_clean_boundary_A": -0.04, "grains'_slide_from_the_start_A": 0.0, "largest_change_in_a_distance_under_3.5_A_from_the_start_A": 0.05, "guest's_Bader_charge_e": 0.71}, "notes_on_the_results": {"doubts": ["In r²SCAN and PBEsol and LAK this cell or the clean one lacks the second, refined self-consistent run, so their difference is less sure."]}}], "the_boundary": {"about": "In r²SCAN, for the clean boundary in the periodic bicrystal. A bond joins unlike atoms within 3.23 Å. An atom is disturbed if its neighbours lie, as a root mean square, over a tenth of the shortest bond from their places in either grain.", "lattice_constants_A": [2.983, 2.983, 2.983], "energy_J_m2": 1.582, "excess_volume_A3_per_A2": 0.28, "repeat's_area_A2": 26.7, "the_boundary's_plane_is": "a mirror", "disturbed_atoms_per_nm2": 41.2, "net_bonds_missing_per_nm2": 7.5, "shortest_distances_A": {"bicrystal": {"Al–Al": 2.75, "Al–Ru": 2.34, "Ru–Ru": 2.53}, "bulk": {"Al–Al": 2.98, "Al–Ru": 2.58, "Ru–Ru": 2.98}}}, "structure_at_3.75_guests_per_nm2": {"guest's_place_among_the_atoms_between_counted_from_0": 18, "repeat_in_the_plane_A": [[4.2186, 0.0, 0.0], [2.1093, 6.328, 0.0]], "lower_crystal": {"fills_the_heights_below_A": 2.873, "vectors_A": [[4.2186, 0.0, 0.0], [-2.1093, 6.328, 0.0], [0.0, -2.8124, 0.9943]], "atoms_A": [["Ru", 2.109, 0.003, 6.105], ["Al", 2.109, -0.7, 8.591]]}, "atoms_between_A": [["Ru", 4.218, 2.115, 3.117], ["Al", 2.109, 0.711, 3.61], ["Ru", 2.109, 5.629, 4.125], ["Al", 4.218, 4.217, 4.623], ["Ru", 2.109, 2.826, 5.107], ["Al", 4.218, 1.426, 5.602], ["Ru", 2.109, 0.007, 6.079], ["Al", 2.109, 4.908, 6.647], ["Ru", 4.218, 3.522, 7.116], ["Al", 2.109, 2.136, 7.577], ["Ru", 4.218, 0.707, 8.068], ["Al", 4.218, 5.664, 8.512], ["Ru", 2.109, 4.212, 9.243], ["Al", 4.218, 2.722, 9.568], ["Ru", 2.109, 1.42, 10.083], ["Al", 4.218, 0.04, 10.535], ["Ru", 4.218, 4.832, 10.939], ["Ru", 4.218, 2.08, 12.19], ["Si", 2.109, 0.595, 12.19], ["Al", 2.109, 3.533, 12.19], ["Ru", 4.218, 4.833, 13.441], ["Al", 4.218, 0.041, 13.846], ["Ru", 2.109, 1.422, 14.297], ["Al", 4.218, 2.723, 14.812], ["Ru", 2.109, 4.213, 15.137], ["Al", 4.218, 5.665, 15.868], ["Ru", 4.218, 0.708, 16.312], ["Al", 2.109, 2.137, 16.803], ["Ru", 4.218, 3.523, 17.264], ["Al", 2.109, 4.909, 17.733], ["Ru", 2.109, 0.008, 18.301], ["Al", 4.218, 1.427, 18.778], ["Ru", 2.109, 2.827, 19.273], ["Al", 4.218, 4.218, 19.757], ["Ru", 2.109, 5.63, 20.255], ["Al", 2.109, 0.712, 20.77], ["Ru", 4.219, 2.116, 21.263]], "upper_crystal": {"fills_the_heights_above_A": 21.507, "vectors_A": [[-4.2186, 0.0, 0.0], [2.1093, -6.328, 0.0], [0.0, 2.8124, 0.9943]], "atoms_A": [["Ru", 2.109, 0.004, 18.275], ["Al", 2.109, 0.707, 20.761]]}}, "run_times": ["r²SCAN relaxation between two leads, in our DFT code (65 atoms): 10 s on one H200.", "r²SCAN relaxation of a bicrystal and its third vector, in our DFT code, 2 runs (144 atoms): 50 to 171 s each on 32 vCPUs (AMD EPYC 9755).", "r²SCAN relaxation between two leads, in our DFT code, 2 runs (65 to 195 atoms): 116 to 577 s each on 32 vCPUs (AMD EPYC 9755).", "r²SCAN transmission in our DFT code (291 atoms): 414 s on one H100.", "PBEsol transmission in our DFT code (291 atoms): 421 s on one H100.", "LAK transmission in our DFT code (291 atoms): 320 s on one H100.", "r²SCAN transmission in our DFT code, 2 runs (97 atoms): 387 to 1,292 s each on 32 vCPUs (AMD EPYC 9755, Intel Xeon).", "PBEsol transmission in our DFT code, 2 runs (97 atoms): 504 to 1,069 s each on 32 vCPUs (AMD EPYC 9755).", "LAK transmission in our DFT code, 2 runs (97 atoms): 640 to 1,429 s each on 32 vCPUs (AMD EPYC 9755).", "r²SCAN relaxation of a bicrystal and its third vector, in our DFT code, 2 runs (48 atoms): 22 to 72 s each on 16 vCPUs (Intel Xeon 6975P-C)."]}